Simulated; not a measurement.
{"formula": "ZnInGaTe3S", "space_group": "P1", "property": "surface energy and band edges", "of": {"face": "(1 -1 0)", "terminations": ["GaTe, with Te at 0.23 Å beneath it as cut", "ZnInTeS, with Te at 2.08 Å beneath it as cut"]}, "method": {"name": "r²SCAN+rVV10 on a slab", "program": "dft"}, "notes": ["The cut breaks 2.1 Ga–S (2.31 Å), 2.1 In–Te (2.79 Å) and 2.1 Zn–Te (2.65 Å) bonds per nm², for the two new faces together.", "The slab's two sides differ, so its energy and stress are their means, and any pair of numbers is in the order of the terminations.", "The slab is bare and stoichiometric. A learned potential (PET-OMat) chose its cut.", "The values leave out spin–orbit coupling.", "The remaining notes are on the crystal's structure and ground state.", "The gap in r²SCAN+rVV10 is typically 20 to 30% too narrow, by our tests.", "With spin–orbit coupling a gap in r²SCAN+rVV10 is usually too narrow, so it needn't be nearer the real one than the gap without."], "caution": "Some of these results are doubtful; see the notes after them.", "values": {"mean_surface_energy_J_per_m2": null, "ionisation_energy_eV": null, "electron_affinity_eV": null}, "structure": {"cell": {"a": 5.995, "b": 6.001, "c": 7.109, "alpha": 113.42, "beta": 114.85, "gamma": 91.76}, "sites": [["Zn", "1a", 0, 0, 0], ["In", "1a", 0.4643, 0.4659, 0.9935], ["Ga", "1a", 0.6971, 0.2379, 0.473], ["Te", "1a", 0.0894, 0.6189, 0.7099], ["Te", "1a", 0.581, 0.062, 0.7119], ["Te", "1a", 0.8795, 0.8778, 0.2706], ["S", "1a", 0.3517, 0.3422, 0.2478]], "relaxed_in": "r²SCAN+rVV10", "starting_structure": "a calculated one from the Open Quantum Materials Database", "slab": {"atoms": 42, "thickness_A": 25.8, "surface_cell": {"a": 7.11, "b": 7.11, "gamma": 108.1}}}, "ground_state": {"method": "r²SCAN+rVV10", "program": "dft", "energy_above_hull_meV_per_atom": 39, "magnetic_order": "none"}, "notes_on_the_results": {"notes": ["As cut, the slab has an electric field inside, from a polar cut or from charge that passes between its sides, and it wasn't relaxed. Another termination of this face needn't have one. Such a field tilts a slab's levels, and makes its energy depend on its thickness. So its figures are unreliable, and none is given as a value."], "on_the_method": {"known_error": "None applies, since it gives no value."}}, "run_times": {"this_property": ["The learned potential PET-OMat, first guess at the structure, which DFT may not use (7 atoms): 13 s on 4 vCPUs (Intel Xeon).", "The learned potential PET-OMat, screening and relaxations of candidate slabs, 6 runs (at most 128 atoms): from 55 s (1 face) to 3.3 min (13 faces) on 16 vCPUs (AMD EPYC), summing to 9.3 min.", "r²SCAN+rVV10 single point, 36 runs: from 8 s (14 atoms, 40 k-points) to 3.8 min (56 atoms, 50 k-points, cell with vacuum) on 16 vCPUs (AMD EPYC), summing to 38 min.", "r²SCAN+rVV10 single point, 5 runs (7 atoms): from 10 s to 15 s (both of those: 60 k-points) on 4 vCPUs, summing to 61 s.", "r²SCAN+rVV10 relaxation in a fixed cell, 2 runs (6 k-points, cell with vacuum): 52 s (42 atoms, 7 steps) and 1.7 min (56 atoms, 9 steps) on 16 vCPUs (AMD EPYC).", "r²SCAN+rVV10 single point with band energies (56 atoms, 8 k-points, bands at 17 k-points, cell with vacuum): 1.9 min on 16 vCPUs (AMD EPYC).", "r²SCAN+rVV10 single point with band energies, 2 runs (7 atoms, bands at 1 k-point): 12 s (45 k-points) and 21 s (100 k-points) on 4 vCPUs (AMD EPYC).", "HSE06 single point with band energies (7 atoms, 100 k-points, bands at 4 k-points): 26 s on 16 vCPUs (AMD EPYC).", "HSE06 single point (42 atoms, 4 k-points, cell with vacuum): 1.9 min on 16 vCPUs (AMD EPYC).", "Together these used 15 vCPU-hours.", "These runs were for 11 cuts of its faces together."]}}